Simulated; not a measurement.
{"material": "amorphous Al₅₆Ti₂₉Sc₁₅ oxide", "nominal_atomic_percent": {"Al": 21.17, "O": 62.19, "Sc": 5.67, "Ti": 10.96}, "how_its_cells_were_made": "The learned potential PET-MAD-S 1.6 cooled 6 melts of about 100 atoms (starting temperature 3200 to 4000 K) at 70 to 87 K/ps, with its pressure corrected to DFT's, to 45% of their starting temperature, and then to 300 K in a few ps. VASP, in r²SCAN+rVV10 without spin, then relaxed each glass's atoms and volume at 0 K. Springs kept the hot anions from pairing. So fast a quench leaves more disorder than a real glass has, and the composition may really crystallise or unmix.", "cell": "Number 5 of 6. One cell's values scatter about the glass's.", "atoms_in_the_cell": {"Al": 21, "O": 61, "Sc": 5, "Ti": 11}, "structure": {"method": "A learned potential's quench, last relaxed in r²SCAN+rVV10 by our DFT code.", "cubic_cell_side_angstrom": 10.265, "positions_angstrom": {"Al": [[8.93, 6.56, 4.44], [4.6, 1.75, 7.17], [8.7, 9.91, 7.38], [5.53, 6.89, 4.49], [2.13, 5.48, 6.79], [5.47, 3.4, 5.16], [7.2, 1.37, 0.05], [5.43, 1.55, 2.73], [6.97, 7.22, 7.12], [1.6, 2.45, 7.36], [6.87, 4.5, 3.31], [9.32, 5.31, 6.69], [7.61, 5.21, 0.74], [2.63, 6.27, 0.79], [5.9, 9.46, 8.75], [0.05, 5.55, 1.54], [4.69, 6.24, 8.62], [9.44, 2.8, 2.02], [0.83, 8.9, 5.28], [1.98, 3.5, 1.87], [3.36, 5.41, 3.98]], "O": [[5.74, 1.77, 1.0], [6.52, 4.22, 10.01], [3.16, 5.01, 2.3], [2.1, 4.9, 5.1], [9.83, 8.07, 4.38], [9.31, 0.09, 8.98], [9.55, 2.16, 3.73], [8.66, 4.18, 7.82], [2.21, 2.64, 3.76], [3.43, 2.74, 1.23], [7.05, 9.89, 10.06], [1.89, 8.88, 3.4], [4.06, 2.17, 8.83], [9.5, 7.64, 9.28], [6.85, 0.89, 3.64], [3.54, 8.02, 1.32], [1.53, 4.74, 0.45], [2.9, 1.65, 6.54], [0.77, 2.21, 1.31], [6.2, 5.54, 1.97], [5.84, 8.34, 3.34], [0.06, 9.53, 0.78], [4.92, 1.68, 5.22], [2.25, 0.28, 10.26], [5.33, 0.12, 7.3], [7.37, 8.77, 7.85], [5.51, 3.34, 6.96], [3.82, 9.49, 5.23], [9.05, 6.49, 2.54], [1.19, 6.84, 1.74], [7.27, 3.45, 4.85], [4.77, 8.03, 8.61], [7.08, 2.04, 8.7], [0.38, 2.8, 6.11], [3.6, 6.32, 7.22], [2.59, 9.22, 7.97], [8.76, 1.68, 0.79], [0.51, 5.88, 7.52], [4.1, 5.6, 10.13], [3.79, 7.1, 4.03], [0.41, 4.19, 2.66], [7.18, 6.24, 4.07], [1.91, 7.69, 6.1], [5.44, 3.27, 3.17], [4.65, 10.0, 9.98], [7.91, 0.56, 6.05], [0.69, 2.2, 8.85], [2.11, 4.05, 7.81], [5.7, 7.84, 5.99], [4.05, 0.43, 2.99], [7.37, 7.11, 0.47], [9.29, 5.0, 0.2], [8.33, 8.89, 2.0], [8.04, 3.91, 2.14], [4.97, 5.09, 4.77], [9.71, 5.03, 4.99], [6.29, 5.84, 7.97], [2.13, 7.33, 9.59], [10.14, 9.15, 6.78], [1.29, 0.34, 5.01], [8.38, 6.7, 6.26]], "Sc": [[5.83, 9.98, 5.28], [0.79, 7.89, 8.11], [4.88, 4.19, 1.1], [0.15, 8.34, 2.43], [0.43, 4.27, 9.11]], "Ti": [[0.25, 0.96, 10.26], [2.84, 1.05, 4.69], [3.14, 8.91, 9.82], [3.59, 8.29, 6.74], [7.25, 7.49, 2.25], [8.07, 1.76, 4.67], [3.62, 8.73, 3.03], [0.69, 3.57, 4.55], [3.83, 1.37, 0.07], [6.9, 3.76, 8.25], [8.66, 8.85, 10.25]]}}, "density": {"method": "The volume that VASP's r²SCAN+rVV10 gave after the learned potential's quench.", "known_error": "It was 4% from the measured density (root mean square) in 45 oxide glasses and dense films.", "g_per_cm3": 3.52}, "thermal_conductivity": {"method": "Calculated by the harmonic theory of Allen and Feldman, in r²SCAN+rVV10 without spin, by our plane-wave PAW DFT code. That relaxed the cell's atoms again at its volume, to 0.003 eV/Å, and found its force constants by perturbation theory, at 500 eV and Γ. They were interpolated to 4×4×4 wavevectors, with the long-ranged forces of the Born charges. A mode's diffusivity sums its couplings to the others by the heat flux, and we gave that sum's delta function a Gaussian's standard deviation of 1.4 meV, which is four spacings of the lower half of the modes. The modes have Bose–Einstein statistics, and the structure is frozen at every temperature. Anharmonicity, the long free paths of sound waves, any electrons' heat and a film's interfaces are left out.", "known_error": "It usually reads low, and it failed its check on films. For about 55 bulk oxide glasses at room temperature, it gave a median 0.8 of the measured value, and 0.65 to 1.1 for eight in ten. About a quarter of those were measured as diffusivities, which we multiplied by our own heat capacities. For 19 oxide and nitride films the median was 0.8 too, but that range was 0.5 to 1.6, and it predicted the changes between one laboratory's films no better than assuming none. In–Zn and In–Ga–Zn oxides read 0.45 to 0.75, and no oxide of Hf or Zr could be checked. Other temperatures are nearly unchecked, and the cold values can be much lower still, as Si₃N₄'s was at 100 K.", "at_300_k_w_per_m_k": 1.31, "along_x_y_and_z_at_300_k_w_per_m_k": [1.35, 1.22, 1.35], "by_temperature_w_per_m_k": {"100 K": 0.526, "150 K": 0.816, "200 K": 1.03, "250 K": 1.19, "300 K": 1.31, "400 K": 1.46, "500 K": 1.54, "600 K": 1.59}}, "dielectric_response": {"method": "Perturbation theory in r²SCAN+rVV10 by our DFT code, on a shifted 2×2×2 mesh, with the ions' part from the harmonic modes at Γ. One soft mode can dominate that part in a cell.", "known_error": "These weren't themselves checked against measurements. In 356 oxide cells both constants were a median 2% above those of a method in VASP, whose static constant erred by about 25% against measured oxides. That one was 1.6 to 1.8 times too high for five of nine films with much La or Zr, and only 0.4 to 0.6 of the four highest measured constants, those of Nb₂O₅, SrTa₂O₆, LaLuO₃ and a bismuth borate.", "electronic_dielectric_constant": 3.77, "static_dielectric_constant": 14.8, "mean_born_charges_e": {"Al": 3.0, "O": -2.12, "Sc": 3.73, "Ti": 4.36}}, "run_times": ["r²SCAN+rVV10 relaxation, perturbation theory with a field and Allen–Feldman sums in our DFT code (98 atoms): 377 s on 16 vCPUs (AMD EPYC)."]}